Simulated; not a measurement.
{"formula": "SrMg2Sn4", "space_group": "C2/c", "property": "Mössbauer parameters", "of": {"nucleus": "119Sn"}, "method": {"name": "r²SCAN", "program": "dft", "known_error": "In our tests its isomer shifts missed 27 measured ones by 0.12 mm/s on average, and its splittings were typically a quarter off, and too large for tin(II)."}, "notes": ["The parameters are for atoms at rest. Velocities are for the γ ray of 23.87 keV. The splitting has the sign of eQVzz, for the excited level's tabulated quadrupole moment Q of −132 mb (Stone, IAEA, INDC(NDS)-0833, 2021). A site's number counts its element's sites in the structure's order.", "The isomer shift is against CaSnO₃ or SnO₂, from the density at the nucleus by a straight line that is fitted to the measured shifts of 27 sites. How well it ranks similar crystals hasn't been tested.", "Spin–orbit coupling is left out, which can move the gradients at and beside Sn. In our tests it moved some heavy elements' by next to nothing, and Bi's in Bi₂Se₃ by over half.", "The remaining notes are on the crystal's structure and ground state.", "r²SCAN puts grey tin, the reference for Sn, about 0.1 eV per atom too far below white tin, the metal (against the real difference in Mehl et al., arXiv:2010.07168). So a metal's formation energy can be about 0.1 eV too high for each Sn atom, as our fit to measured intermetallics also finds, with a wide scatter. That changes its energy above the hull only where elemental Sn is a competing phase."], "values": {"sites": {"Sn1": {"isomer_shift_mm_per_s": 2.24, "quadrupole_splitting_mm_per_s": 0.98, "Vzz_1e21_V_per_m2": -11.0, "asymmetry": 0.68, "Vzz_axis": "at 87° to its shortest bond (to Sn)"}, "Sn2": {"isomer_shift_mm_per_s": 2.34, "quadrupole_splitting_mm_per_s": 1.52, "Vzz_1e21_V_per_m2": -17.4, "asymmetry": 0.57, "Vzz_axis": "at 47° to its shortest bond (to Mg)"}}, "mean_isomer_shift_mm_per_s": 2.29}, "structure": {"cell": {"a": 17.158, "b": 6.515, "c": 6.889, "beta": 93.15}, "sites": [["Sr", "4e", 0, 0.212, 0.25], ["Mg", "8f", 0.1969, 0.3731, 0.1783], ["Sn", "8f", 0.086, 0.3007, 0.8012], ["Sn", "8f", 0.1673, 0.0678, 0.498]], "relaxed_in": "r²SCAN", "starting_structure": "a calculated one, made by putting other elements into a structure from the Materials Project or the Crystallography Open Database and relaxing it with the learned potential PET-OMat"}, "ground_state": {"method": "r²SCAN", "program": "dft", "energy_above_hull_meV_per_atom": 90, "magnetic_order": "none"}, "notes_on_the_results": {"notes": ["By Löwdin's projections, Sn1's valence shell holds 1.51 s and 2.95 p electrons, of which the p orbital along the axis of Vzz holds 1.13 electrons, and the two across it 0.91 each on average; Sn2's valence shell holds 1.62 s and 3.14 p electrons, of which the p orbital along the axis of Vzz holds 1.28 electrons, and the two across it 0.93 each on average. These counts move charge from anions to cations, so they compare only between sites with like neighbours, and to about 0.03 electron. In our tests such counts followed large changes of a gradient, but not always those of about 10%. In a few test crystals an s electron was worth about +3.6 mm/s of shift, and a p electron −0.4."]}, "run_times": {"this_property": ["r²SCAN single point with electric field gradients, 2 runs (14 atoms): 16 s (240 k-points) and 28 s (560 k-points) on 16 vCPUs (AMD EPYC).", "r²SCAN single point (14 atoms, 240 k-points): 24 s on 16 vCPUs (AMD EPYC).", "Together these used 18 vCPU-minutes."]}}